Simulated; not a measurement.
{"formula": "MnOF", "space_group": "Imma", "property": "relaxed structure and formation energy", "method": {"name": "r²SCAN+U (U = 1.7 eV on Mn)", "program": "dft", "known_error": "On oxides and halides with a U in our tests, it missed measured formation enthalpies by 0.03 eV per atom and volumes by 1% on average. Its competing phases and elements may have used any of our builds. Put on one zero, their energies agreed within 0.13 meV per atom in nine of ten, but about one magnetic run in fifty ended in another state."}, "notes": ["A learned potential took the relaxation's first steps, and DFT finished it. No distortion of lower symmetry was looked for, except any that an order of spins or orbitals brings, so the crystal may be unstable against one.", "The hull is built from a list of measured and predicted phases of these elements, in the same method. Most of those were relaxed by a learned potential and then loosely by DFT, which in a few left the potential's cell as it was.", "The energies of the metals with a U, and of O₂, F₂ and Cl₂, each have a shift that is fitted to measured formation enthalpies.", "In our tests on fluorides of Cr and Co, the method favoured the metal's higher valence by about 0.2 eV per metal atom, which bears on the energy above the hull.", "The formation energy is relative to Mn's fitted energy, O₂'s fitted energy and F₂'s fitted energy.", "Its gap is called direct or indirect in the zone of the magnetic cell, which is twice as large as the crystal's primitive cell and folds its bands.", "In our tests on oxides, the gap in r²SCAN with a U missed measured ones by 0.5 eV on average, and was about as often too wide as too narrow.", "r²SCAN+U can choose the wrong magnetic order, or give one to a crystal that really has none."], "caution": "Some of these results are doubtful; see the notes after them.", "values": {"formation_energy_eV_per_atom": -2.359, "energy_above_hull_meV_per_atom": 36, "band_gap_eV": 1.68, "gap_is_direct": false, "least_direct_gap_eV": 1.94, "density_g_per_cm3": 3.99, "volume_Å3_per_atom": 12.46, "magnetic_order": "antiferromagnetic", "kind_of_order_is_decided_in_this_method": true, "net_moment_μB_per_formula_unit": 0.0, "dimensions_of_bonding": 3, "is_polar": false, "nearest_neighbours_Å": {"Mn–O": 1.87, "Mn–F": 1.94}, "neighbours": {"Mn": "3 O (1 at 1.87 and 2 at 1.90 Å) and 3 F (1 at 1.94 and 2 at 2.22 Å)", "O": "3 Mn (1 at 1.87 and 2 at 1.90 Å)", "F": "3 Mn (1 at 1.94 and 2 at 2.22 Å)"}, "shortest_distances_of_other_pairs_Å": {"Mn–Mn": 2.85}, "lowest_mixture_of_other_formulas": [{"formula": "MnF2", "space_group": "P4_2/mnm", "share_of_atoms": 0.5, "formation_energy_eV_per_atom": -2.953, "structure_is_from": "the Materials Project"}, {"formula": "MnO2", "space_group": "P4_2/mnm", "share_of_atoms": 0.5, "formation_energy_eV_per_atom": -1.836, "structure_is_from": "the Materials Project"}], "energy_above_that_mixture_meV_per_atom": 36}, "structure": {"cell": {"a": 3.757, "b": 4.312, "c": 9.229}, "sites": [["Mn", "4e", 0, 0.25, 0.1342], ["O", "4e", 0, 0.25, 0.3366], ["F", "4e", 0, 0.25, 0.9241]], "relaxed_in": "r²SCAN+U (U = 1.7 eV on Mn)", "before_relaxation": {"source": "a calculated one from the Materials Project", "space_group": "C2/m", "cell": {"a": 10.392, "b": 3.807, "c": 4.393, "beta": 114.42}, "sites": [["Mn", "4i", 0.1341, 0, 0.3835], ["O", "4i", 0.3346, 0, 0.5966], ["F", "4i", 0.0738, 0, 0.8218]]}}, "notes_on_the_results": {"notes": ["The crystal's relaxation began in space group C2/m with 6 atoms in the primitive cell, and ended within 0.03 Å of the higher symmetry of space group Imma.", "Through its 3 O and 3 F, Mn shares edges with 4 Mn, and corners with 4 Mn (Mn–O/F–Mn 152 to 164°).", "Another structure of this formula, one from the Materials Project in space group Cmmm, lies 22 meV per atom below the crystal. That structure has a formation energy of −2.381 eV per atom and 11.2 Å³ per atom, and is listed with 6 atoms in its primitive cell. On its own mesh of k-points, that structure's gap is 1.3 eV in r²SCAN+U (a full calculation may find another magnetic order, and a gap that differs by about 1 eV).", "Occupations of the d shells' natural orbitals, out of 1 for each spin, with U = 1.7 eV on Mn: Mn, majority 1.00, 0.99 × 2, 0.98, 0.44 and minority 0.24, 0.10, 0.09, 0.08 × 2.", "The electrons with a U may settle in several states, and this is the lowest that a search found in this cell."]}, "run_times": {"relaxation_and_ground_state": ["The learned potential PET-OMat, first guess at the structure, which DFT may not use (6 atoms): 8 s on 4 vCPUs (Intel Xeon).", "r²SCAN+U single point, 12 runs (spin-polarised): from 6 s (12 atoms, 36 k-points, light settings) to 18 s (6 atoms, 576 k-points) on 4 vCPUs (AMD EPYC), summing to 2.0 min.", "r²SCAN+U single point, 5 runs (spin-polarised): from 7 s (12 atoms, 120 k-points, light settings) to 10 s (12 atoms, 240 k-points) on 16 vCPUs (AMD EPYC), summing to 42 s.", "r²SCAN+U search for the lowest filling of the orbitals, 2 runs (spin-polarised, light settings): 6 s (12 atoms, 24 k-points) and 11 s (6 atoms, 32 k-points) on 4 vCPUs (AMD EPYC).", "r²SCAN+U relaxation, 3 runs (spin-polarised): from 8 s (6 atoms, 480 k-points, 2 steps) to 11 s (12 atoms, 72 k-points, 6 steps) on 16 vCPUs (AMD EPYC), summing to 28 s.", "r²SCAN+U single point with band energies, 2 runs (12 atoms, 240 k-points, spin-polarised): 8 s (bands at 21 k-points) and 12 s (bands at 113 k-points) on 16 vCPUs (AMD EPYC).", "Together these used 34 vCPU-minutes."]}}